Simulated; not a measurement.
{"material": "In₀.₁₂₅Al₀.₈₇₅N/Al₀.₁₈₇₅Ga₀.₈₁₂₅N on ZnO(0001)", "family": "junctions of wurtzite nitrides and oxides", "design": {"substrate": "ZnO", "face": "0001", "first": "In0.125Al0.875N", "second": "Al0.1875Ga0.8125N"}, "junction": "In₀.₁₂₅Al₀.₈₇₅N/Al₀.₁₈₇₅Ga₀.₈₁₂₅N on ZnO(0001)", "substrate": "ZnO", "face": "0001", "method": "VASP. Each layer is strained to the substrate's lattice and relaxed in r²SCAN+rVV10. Its band edges are HSE06's, plus the shift that spin–orbit coupling gives the valence edge in r²SCAN. A superlattice of the two, relaxed in r²SCAN, lines them up. An alloy's conduction edge is the centre of its lowest unfolded valley.", "check_against_measurements": {"summary": "Against ten measured wurtzite junctions, all with GaN or ZnO as one side, changes in the barrier for holes were worse than predicting none. That comes from ScAlN on GaN, which missed a second-hand value (Jin et al., 2020, as quoted by Lonergan et al., 2026) by 0.79 eV. Our DFT code gives the same barrier within 0.01, and the cause is unchecked. Scandium was left out of these rules after that was seen. The other nine missed by 0.07 on average, where their measured barriers average only 0.11 and none is over 0.25, so they miss the bar too. Of four barriers for electrons, two came out at about half the measured value, and one at over twice it. Larger barriers are unchecked, and the gaps weren't scored.", "properties": {"barrier for electrons": {"bar": "missed, with only four measured junctions against the six needed, which were 0.18 eV off on barriers that average 0.33", "least_change_taken_as_resolved": "0.35 eV"}, "barrier for holes": {"bar": "missed, with an error in a change of 0.25 eV, or 0.09 without one junction with scandium, where predicting no change has 0.17 and the bar is half of that", "least_change_taken_as_resolved": "0.35 eV"}}, "failed": {"barrier for holes, counting one junction with scandium, which was then left out of the family": "an error in a change of 0.25 eV, against a bar of 0.09 and 0.17 for predicting no change"}}, "limits": "The atoms are at rest and the interfaces abrupt. Each layer is taken as coherent and uniform, whether or not it could be grown so. This method's gaps are mostly too small, by up to about 0.3 eV in cubic III–V compounds, 0.5 in cubic II–VI ones and 0.9 in ZnO, so it can close a narrow gap that is really open. On this polar face the layers' polarisation gives them fields. The barriers are the steps at the interfaces, without those. An alloy's small cell can split its top valence bands without any strain, which lifts its valence edge. The small cell also mixes the valleys, so the conduction edge can lie 0.3 eV above the cell's lowest level, and is then uncertain by about 0.1. The line-up is the mean over two cuts of the alloy's cell, of which the first is shown.", "definition": "A barrier is the step in energy that a carrier meets in passing from the first layer into the second, as the mean of the superlattice's two interfaces. For electrons it is the second layer's conduction edge less the first's, and for holes the first layer's valence edge less the second's.", "barriers_eV": {"HSE06": {"electrons": -0.505, "holes": -0.303}, "HSE06 with spin–orbit coupling": {"electrons": -0.505, "holes": -0.305}}, "alignment_as_calculated": "of type I, with both carriers in the second layer, though its smaller barrier is near enough to zero for the method's error to change the type", "fields_along_0001_in_the_superlattices_layers_MV_per_cm": [3.5, -3.0], "first_layer": {"material": "In0.125Al0.875N", "cell": "one special quasirandom structure of 32 atoms", "unstrained_a_by_Vegards_law_A": 3.157, "mean_strain_in_plane_percent": 2.25, "strain_along_growth_axis_percent": -1.27, "mean_tensile_stress_in_plane_GPa": 9.3, "mean_bond_lengths_A": {"Al–N": 1.923, "In–N": 2.114}, "band_gap_eV": {"HSE06": 4.151, "HSE06 with spin–orbit coupling": 4.152}, "HSE06_valleys_above_conduction_edge_eV": {"Γ": [0.0], "U": [1.63, 1.62, 1.63], "K": [2.1], "M": [2.22, 2.2, 2.22]}, "r2SCAN_splitting_of_top_two_valence_bands_by_strain_and_the_cells_low_symmetry_eV": 0.191, "structure_before_relaxing": {"cell_A": [[6.456, 0.0, 0.0], [-3.228, 5.591, 0.0], [0.0, 0.0, 9.992]], "symbols": ["In", "N", "Al", "N", "Al", "N", "Al", "N", "Al", "N", "In", "N", "Al", "N", "Al", "N", "Al", "N", "Al", "N", "Al", "N", "Al", "N", "Al", "N", "Al", "N", "Al", "N", "Al", "N"], "positions_A": [[0.0, 1.864, 1.249], [0.0, 1.864, 3.122], [1.614, 0.932, 3.747], [1.614, 0.932, 0.624], [0.0, 1.864, 6.245], [0.0, 1.864, 8.118], [1.614, 0.932, 8.743], [1.614, 0.932, 5.62], [-1.614, 4.659, 1.249], [-1.614, 4.659, 3.122], [0.0, 3.727, 3.747], [0.0, 3.727, 0.624], [-1.614, 4.659, 6.245], [-1.614, 4.659, 8.118], [0.0, 3.727, 8.743], [0.0, 3.727, 5.62], [3.228, 1.864, 1.249], [3.228, 1.864, 3.122], [4.842, 0.932, 3.747], [4.842, 0.932, 0.624], [3.228, 1.864, 6.245], [3.228, 1.864, 8.118], [4.842, 0.932, 8.743], [4.842, 0.932, 5.62], [1.614, 4.659, 1.249], [1.614, 4.659, 3.122], [3.228, 3.727, 3.747], [3.228, 3.727, 0.624], [1.614, 4.659, 6.245], [1.614, 4.659, 8.118], [3.228, 3.727, 8.743], [3.228, 3.727, 5.62]]}, "structure_after_relaxing": {"cell_A": [[6.456, 0.0, 0.0], [-3.228, 5.591, 0.0], [0.0, 0.0, 9.997]], "symbols": ["In", "N", "Al", "N", "Al", "N", "Al", "N", "Al", "N", "In", "N", "Al", "N", "Al", "N", "Al", "N", "Al", "N", "Al", "N", "Al", "N", "Al", "N", "Al", "N", "Al", "N", "Al", "N"], "positions_A": [[-0.0, 1.847, 1.171], [-0.0, 1.72, 3.304], [1.617, 0.917, 3.767], [1.757, 0.868, 0.563], [-0.0, 1.837, 6.267], [-0.0, 1.846, 8.188], [1.643, 0.923, 8.682], [1.625, 0.913, 5.688], [-1.621, 4.681, 1.166], [-1.744, 4.746, 3.072], [0.0, 3.767, 3.75], [0.0, 3.879, 0.586], [-1.636, 4.656, 6.276], [-1.64, 4.657, 8.162], [-0.0, 3.75, 8.668], [-0.0, 3.726, 5.89], [3.228, 1.851, 1.213], [3.228, 1.861, 3.162], [4.839, 0.917, 3.767], [4.699, 0.868, 0.563], [3.228, 1.867, 6.214], [3.228, 1.877, 8.111], [4.813, 0.923, 8.682], [4.831, 0.913, 5.688], [1.621, 4.681, 1.166], [1.744, 4.746, 3.072], [3.228, 3.748, 3.699], [3.228, 3.714, 0.634], [1.636, 4.656, 6.276], [1.64, 4.657, 8.162], [3.228, 3.716, 8.721], [3.228, 3.729, 5.633]]}}, "second_layer": {"material": "Al0.1875Ga0.8125N", "cell": "one special quasirandom structure of 32 atoms", "unstrained_a_by_Vegards_law_A": 3.167, "mean_strain_in_plane_percent": 1.93, "strain_along_growth_axis_percent": -0.86, "mean_tensile_stress_in_plane_GPa": 8.4, "mean_bond_lengths_A": {"Al–N": 1.915, "Ga–N": 1.965}, "band_gap_eV": {"HSE06": 3.343, "HSE06 with spin–orbit coupling": 3.342}, "HSE06_valleys_above_conduction_edge_eV": {"Γ": [0.0], "U": [2.08, 2.09, 2.08], "M": [2.71, 2.73, 2.71], "K": [3.08]}, "r2SCAN_splitting_of_top_two_valence_bands_by_strain_and_the_cells_low_symmetry_eV": 0.119, "structure_before_relaxing": {"cell_A": [[6.456, 0.0, 0.0], [-3.228, 5.591, 0.0], [0.0, 0.0, 10.167]], "symbols": ["Al", "N", "Ga", "N", "Ga", "N", "Ga", "N", "Ga", "N", "Ga", "N", "Ga", "N", "Ga", "N", "Al", "N", "Ga", "N", "Ga", "N", "Ga", "N", "Ga", "N", "Al", "N", "Ga", "N", "Ga", "N"], "positions_A": [[0.0, 1.864, 1.271], [0.0, 1.864, 3.177], [1.614, 0.932, 3.813], [1.614, 0.932, 0.635], [0.0, 1.864, 6.354], [0.0, 1.864, 8.261], [1.614, 0.932, 8.896], [1.614, 0.932, 5.719], [-1.614, 4.659, 1.271], [-1.614, 4.659, 3.177], [0.0, 3.727, 3.813], [0.0, 3.727, 0.635], [-1.614, 4.659, 6.354], [-1.614, 4.659, 8.261], [0.0, 3.727, 8.896], [0.0, 3.727, 5.719], [3.228, 1.864, 1.271], [3.228, 1.864, 3.177], [4.842, 0.932, 3.813], [4.842, 0.932, 0.635], [3.228, 1.864, 6.354], [3.228, 1.864, 8.261], [4.842, 0.932, 8.896], [4.842, 0.932, 5.719], [1.614, 4.659, 1.271], [1.614, 4.659, 3.177], [3.228, 3.727, 3.813], [3.228, 3.727, 0.635], [1.614, 4.659, 6.354], [1.614, 4.659, 8.261], [3.228, 3.727, 8.896], [3.228, 3.727, 5.719]]}, "structure_after_relaxing": {"cell_A": [[6.456, 0.0, 0.0], [-3.228, 5.591, 0.0], [0.0, 0.0, 10.195]], "symbols": ["Al", "N", "Ga", "N", "Ga", "N", "Ga", "N", "Ga", "N", "Ga", "N", "Ga", "N", "Ga", "N", "Al", "N", "Ga", "N", "Ga", "N", "Ga", "N", "Ga", "N", "Al", "N", "Ga", "N", "Ga", "N"], "positions_A": [[-0.0, 1.862, 1.255], [0.0, 1.864, 3.148], [1.614, 0.938, 3.784], [1.617, 0.972, 0.698], [0.0, 1.861, 6.356], [0.0, 1.861, 8.311], [1.616, 0.934, 8.924], [1.614, 0.934, 5.741], [-1.616, 4.657, 1.266], [-1.649, 4.639, 3.221], [-0.0, 3.722, 3.796], [-0.0, 3.689, 0.677], [-1.62, 4.658, 6.344], [-1.616, 4.662, 8.307], [-0.0, 3.727, 8.913], [-0.0, 3.725, 5.751], [3.228, 1.865, 1.267], [3.228, 1.907, 3.168], [4.842, 0.938, 3.784], [4.839, 0.972, 0.698], [3.228, 1.868, 6.345], [3.228, 1.863, 8.301], [4.84, 0.934, 8.924], [4.842, 0.934, 5.741], [1.616, 4.657, 1.266], [1.649, 4.639, 3.221], [3.228, 3.722, 3.793], [3.228, 3.685, 0.672], [1.62, 4.658, 6.344], [1.616, 4.662, 8.307], [3.228, 3.725, 8.916], [3.228, 3.724, 5.695]]}}, "superlattice_before_relaxing": {"cell_A": [[6.456, 0.0, 0.0], [-3.228, 5.591, 0.0], [0.0, 0.0, 30.289]], "symbols": ["In", "N", "Al", "N", "Al", "N", "Al", "N", "Al", "N", "In", "N", "Al", "N", "Al", "N", "Al", "N", "Al", "N", "Al", "N", "Al", "N", "Al", "N", "Al", "N", "Al", "N", "Al", "N", "In", "N", "Al", "N", "Al", "N", "In", "N", "Al", "N", "Al", "N", "Al", "N", "Al", "N", "Al", "N", "Ga", "N", "Ga", "N", "Ga", "N", "Ga", "N", "Ga", "N", "Ga", "N", "Ga", "N", "Al", "N", "Ga", "N", "Ga", "N", "Ga", "N", "Ga", "N", "Al", "N", "Ga", "N", "Ga", "N", "Al", "N", "Ga", "N", "Ga", "N", "Ga", "N", "Al", "N", "Ga", "N", "Ga", "N", "Al", "N"], "positions_A": [[-0.0, 1.847, 1.171], [-0.0, 1.72, 3.304], [1.617, 0.917, 3.767], [1.757, 0.868, 0.563], [-0.0, 1.837, 6.267], [-0.0, 1.846, 8.188], [1.643, 0.923, 8.682], [1.625, 0.913, 5.688], [-1.621, 4.681, 1.166], [-1.744, 4.746, 3.072], [0.0, 3.767, 3.75], [-0.0, 3.879, 0.586], [-1.636, 4.656, 6.276], [-1.64, 4.657, 8.162], [-0.0, 3.75, 8.668], [-0.0, 3.726, 5.89], [3.228, 1.851, 1.213], [3.228, 1.861, 3.162], [4.839, 0.917, 3.767], [4.699, 0.868, 0.563], [3.228, 1.867, 6.214], [3.228, 1.877, 8.111], [4.813, 0.923, 8.682], [4.831, 0.913, 5.688], [1.621, 4.681, 1.166], [1.744, 4.746, 3.072], [3.228, 3.748, 3.699], [3.228, 3.714, 0.634], [1.636, 4.656, 6.276], [1.64, 4.657, 8.162], [3.228, 3.716, 8.721], [3.228, 3.729, 5.633], [-0.0, 1.847, 11.168], [-0.0, 1.72, 13.301], [1.617, 0.917, 13.764], [1.757, 0.868, 10.56], [-1.621, 4.681, 11.163], [-1.744, 4.746, 13.07], [0.0, 3.767, 13.747], [-0.0, 3.879, 10.584], [3.228, 1.851, 11.21], [3.228, 1.861, 13.16], [4.839, 0.917, 13.764], [4.699, 0.868, 10.56], [1.621, 4.681, 11.163], [1.744, 4.746, 13.07], [3.228, 3.748, 13.696], [3.228, 3.714, 10.632], [-0.0, 1.862, 16.251], [-0.0, 1.864, 18.144], [1.614, 0.938, 18.78], [1.617, 0.972, 15.694], [-0.0, 1.861, 21.352], [0.0, 1.861, 23.307], [1.616, 0.934, 23.92], [1.614, 0.934, 20.737], [-1.616, 4.657, 16.262], [-1.649, 4.639, 18.217], [-0.0, 3.722, 18.792], [-0.0, 3.689, 15.673], [-1.62, 4.658, 21.34], [-1.616, 4.662, 23.303], [-0.0, 3.727, 23.91], [-0.0, 3.725, 20.747], [3.228, 1.865, 16.263], [3.228, 1.907, 18.164], [4.842, 0.938, 18.78], [4.839, 0.972, 15.694], [3.228, 1.868, 21.341], [3.228, 1.863, 23.297], [4.84, 0.934, 23.92], [4.842, 0.934, 20.737], [1.616, 4.657, 16.262], [1.649, 4.639, 18.217], [3.228, 3.722, 18.789], [3.228, 3.685, 15.668], [1.62, 4.658, 21.34], [1.616, 4.662, 23.303], [3.228, 3.725, 23.912], [3.228, 3.724, 20.692], [-0.0, 1.862, 26.446], [-0.0, 1.864, 28.34], [1.614, 0.938, 28.976], [1.617, 0.972, 25.89], [-1.616, 4.657, 26.457], [-1.649, 4.639, 28.413], [-0.0, 3.722, 28.987], [-0.0, 3.689, 25.868], [3.228, 1.865, 26.458], [3.228, 1.907, 28.36], [4.842, 0.938, 28.976], [4.839, 0.972, 25.89], [1.616, 4.657, 26.457], [1.649, 4.639, 28.413], [3.228, 3.722, 28.985], [3.228, 3.685, 25.864]]}, "superlattice_after_relaxing": {"cell_A": [[6.456, 0.0, 0.0], [-3.228, 5.591, 0.0], [0.0, 0.0, 30.289]], "symbols": ["In", "N", "Al", "N", "Al", "N", "Al", "N", "Al", "N", "In", "N", "Al", "N", "Al", "N", "Al", "N", "Al", "N", "Al", "N", "Al", "N", "Al", "N", "Al", "N", "Al", "N", "Al", "N", "In", "N", "Al", "N", "Al", "N", "In", "N", "Al", "N", "Al", "N", "Al", "N", "Al", "N", "Al", "N", "Ga", "N", "Ga", "N", "Ga", "N", "Ga", "N", "Ga", "N", "Ga", "N", "Ga", "N", "Al", "N", "Ga", "N", "Ga", "N", "Ga", "N", "Ga", "N", "Al", "N", "Ga", "N", "Ga", "N", "Al", "N", "Ga", "N", "Ga", "N", "Ga", "N", "Al", "N", "Ga", "N", "Ga", "N", "Al", "N"], "positions_A": [[0.0, 1.847, 1.188], [0.0, 1.726, 3.311], [1.616, 0.923, 3.773], [1.756, 0.872, 0.582], [-0.0, 1.842, 6.267], [0.0, 1.852, 8.179], [1.642, 0.928, 8.683], [1.626, 0.917, 5.684], [-1.63, 4.685, 1.179], [-1.75, 4.752, 3.074], [0.0, 3.776, 3.746], [0.0, 3.886, 0.64], [-1.633, 4.66, 6.28], [-1.64, 4.662, 8.158], [0.0, 3.756, 8.672], [0.0, 3.731, 5.879], [3.228, 1.862, 1.217], [3.228, 1.871, 3.159], [4.841, 0.923, 3.773], [4.7, 0.872, 0.582], [3.228, 1.871, 6.223], [3.228, 1.883, 8.11], [4.814, 0.928, 8.683], [4.83, 0.917, 5.684], [1.631, 4.685, 1.179], [1.75, 4.752, 3.074], [3.228, 3.754, 3.715], [3.228, 3.721, 0.604], [1.633, 4.66, 6.28], [1.64, 4.662, 8.158], [3.228, 3.723, 8.725], [3.228, 3.734, 5.636], [0.0, 1.849, 11.169], [0.0, 1.721, 13.29], [1.619, 0.924, 13.76], [1.757, 0.871, 10.552], [-1.621, 4.686, 11.165], [-1.744, 4.752, 13.064], [-0.0, 3.772, 13.742], [0.0, 3.883, 10.579], [3.228, 1.853, 11.206], [3.228, 1.863, 13.141], [4.837, 0.924, 13.76], [4.7, 0.872, 10.552], [1.621, 4.686, 11.165], [1.744, 4.751, 13.064], [3.228, 3.747, 13.687], [3.228, 3.719, 10.627], [-0.0, 1.834, 16.26], [-0.0, 1.836, 18.159], [1.617, 0.933, 18.79], [1.63, 0.956, 15.674], [-0.0, 1.855, 21.347], [-0.0, 1.854, 23.307], [1.612, 0.928, 23.914], [1.616, 0.927, 20.749], [-1.64, 4.66, 16.301], [-1.663, 4.634, 18.252], [-0.0, 3.707, 18.774], [-0.0, 3.691, 15.861], [-1.616, 4.648, 21.333], [-1.614, 4.656, 23.302], [-0.0, 3.719, 23.901], [-0.0, 3.714, 20.743], [3.228, 1.865, 16.248], [3.228, 1.905, 18.162], [4.839, 0.933, 18.79], [4.826, 0.956, 15.674], [3.228, 1.857, 21.349], [3.228, 1.854, 23.306], [4.843, 0.928, 23.913], [4.839, 0.927, 20.749], [1.639, 4.66, 16.302], [1.663, 4.634, 18.252], [3.228, 3.71, 18.813], [3.228, 3.685, 15.608], [1.615, 4.648, 21.333], [1.613, 4.656, 23.302], [3.228, 3.72, 23.894], [3.228, 3.711, 20.712], [-0.0, 1.862, 26.444], [0.0, 1.871, 28.358], [1.645, 0.933, 28.929], [1.613, 0.97, 25.887], [-1.621, 4.652, 26.431], [-1.657, 4.636, 28.387], [0.0, 3.755, 28.964], [-0.0, 3.684, 25.865], [3.228, 1.868, 26.425], [3.229, 1.922, 28.316], [4.812, 0.933, 28.929], [4.843, 0.97, 25.887], [1.62, 4.652, 26.431], [1.657, 4.636, 28.387], [3.228, 3.719, 28.972], [3.228, 3.685, 25.845]]}, "run_times": ["r²SCAN+rVV10 relaxation of a strained layer in VASP, 2 runs (32 atoms): 864 to 1,373 s each on 16 vCPUs (AMD EPYC).", "r²SCAN and HSE06 levels of a strained layer in VASP, 2 runs (32 atoms): 942 to 4,816 s each on 16 vCPUs (AMD EPYC, Intel Xeon).", "r²SCAN levels of a strained layer, without and with spin–orbit coupling, in VASP, 2 runs (32 atoms): 377 to 1,017 s each on 16 vCPUs (AMD EPYC, Intel Xeon).", "r²SCAN relaxation of the superlattice in VASP, 2 runs (96 atoms): 2,750 to 3,003 s each on 60 vCPUs (AMD EPYC, Intel Xeon)."]}